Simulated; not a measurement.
{"series": "XPS lines: Interstitial O, in a stack of amorphous SiO₂ between TiN(001) electrodes with 1.7 more O per nm², by its depth", "what_changes": "its depth. The atom with the hole differs too, as each member says", "about": "These values are gathered from the members' own records, and the series may have further members that aren't given here. A pair of members is compared in the methods that have both. The methods disagree on it if two put it in opposite orders, each by more than any stated margin, and it's otherwise too close to tell if one is within that margin. Signs are counted likewise. A percentage is null where the mean size is within the margin. Agreement between methods doesn't show that they're right.", "quantities": [{"quantity": "the change that the defect makes in an atom's O 1s binding energy, in eV", "methods_and_checks": ["XPS binding energies by ΔSCF in VASP 6.6.1, with plane waves to 420 eV and PAW potentials, in the meta-GGA r²SCAN, the meta-GGA LAK and the GGA PBEsol, each self-consistent. A binding energy is the total energy with one core electron taken from one atom, less the ground state's, with the atoms held. The valence electrons relax about the hole. The hole is spherical and has no spin, and the other core electrons are frozen, so there are no multiplets, spin–orbit splittings, satellites or widths. The structures were relaxed beforehand in our DFT code's r²SCAN. The runs have the one k-point (¼, ¼, 0), 0.2 eV of Gaussian smearing and no spin. The electron goes to the Fermi level, so the cell stays neutral. The hole's periodic images are removed by this study's own model of a Gaussian charge between grounded plates, with the oxide's calculated optical permittivity. The metal's electrons screen the hole, partly on its own atom, whose gain is counted in the bands within about 1 eV of the Fermi level. Holes are made only in the metal and within about 5.5 Å of it, since in so small a cell a further one and its images can pull the oxide's conduction band down to the Fermi level. The defect has the lowest form that a search found near its site, from starts that were built by rule or proposed by learned potentials. It's named as it was built, and its bonds show what it became. Only a few of the added and near atoms have a hole. Most near ones were picked for a bond to an added atom or for the largest change of their potential in our DFT code, so they aren't typical. The Fermi level sets its charge. Its own images are removed by that model too, with the static permittivity and a charge that is fitted to the far atoms' levels. Each binding energy is calculated as a difference from the same line in a gas, and put on an absolute scale by the measured O 1s at 539.9 eV in H₂O (as given in Huang, J. Chem. Theory Comput., 20, 7990, 2024). A shift uses no measured value. Against measurements, this study's HSE06 values (r²SCAN's at metals) were off on average by 0.32 eV (28.4%) in 55 shifts of atoms at interfaces or defects (with the right sign in 50 of the 51 of 0.3 eV or more), 0.33 eV (12.1%) in 16 shifts between layers (with the right sign in 16 of the 16 of 0.3 eV or more) and 0.42 eV (42% of a typical shift of 1 eV) in 38 lines counted from another element's or from a metal's Fermi level. Our marks are 25% with nine right signs in ten for each of the first two groups, and 0.5 eV for the third. By those, the first misses. Without GeO₂'s values, whose miss led us to change Ge's PAW file, the first group was 0.29 eV (26.6%) off, and the first misses. 49 more measured values have no calculated one. A measured peak's assignment to a bonding is itself often inferred, and some were measured on another shell, as Ga's and Ge's 3d. Of the shifts in the first two groups, O's 12 were 0.50 eV (32.1%) off. As a test of the frozen core, HSE06's shifts between gas molecules were set against all-electron ΔSCF in PySCF: O 1s was, on average over 15 shifts, 0.02 eV (1%) off. Each value is one atom's, in one small model, and atoms of one bonding differ by a few tenths of an eV in a glass. The core is frozen but for the hole."], "members": [{"member": "interstitial O, 2.0 Å into the amorphous SiO₂ from the electrode's outer plane at interface 1: O142, 2.6 Å from the defect's centre, with bonds to two Si", "r²SCAN": -1.34, "LAK": -1.34, "PBEsol": -1.22}, {"member": "interstitial O, 1.8 Å into the amorphous SiO₂ from the electrode's outer plane at interface 2: O222, 2.5 Å from the defect's centre, with bonds to two Si", "r²SCAN": -0.04, "LAK": -0.03, "PBEsol": -0.03}], "agreement": {"margin": 0.1, "all methods": {"on_each_member's_sign": {"agree": 1, "disagree": 0, "too_close_to_tell": 1}, "on_each_pair's_order": {"agree": 1, "disagree": 0}}, "LAK against r²SCAN": {"on_each_member's_sign": {"agree": 1, "disagree": 0, "too_close_to_tell": 1}, "on_each_pair's_order": {"agree": 1, "disagree": 0}, "mean_difference": 0.005, "mean_absolute_difference_as_percent_of_the_mean_size": 0.7, "mean_absolute_difference_in_changes_between_members_as_percent_of_their_mean_size": 0.8}, "PBEsol against r²SCAN": {"on_each_member's_sign": {"agree": 1, "disagree": 0, "too_close_to_tell": 1}, "on_each_pair's_order": {"agree": 1, "disagree": 0}, "mean_difference": 0.065, "mean_absolute_difference_as_percent_of_the_mean_size": 9.4, "mean_absolute_difference_in_changes_between_members_as_percent_of_their_mean_size": 8.5}}}, {"quantity": "the added atom's O 1s binding energy from the Fermi level, in eV", "methods_and_checks": ["XPS binding energies by ΔSCF in VASP 6.6.1, with plane waves to 420 eV and PAW potentials, in the meta-GGA r²SCAN, the meta-GGA LAK and the GGA PBEsol, each self-consistent. A binding energy is the total energy with one core electron taken from one atom, less the ground state's, with the atoms held. The valence electrons relax about the hole. The hole is spherical and has no spin, and the other core electrons are frozen, so there are no multiplets, spin–orbit splittings, satellites or widths. The structures were relaxed beforehand in our DFT code's r²SCAN. The runs have the one k-point (¼, ¼, 0), 0.2 eV of Gaussian smearing and no spin. The electron goes to the Fermi level, so the cell stays neutral. The hole's periodic images are removed by this study's own model of a Gaussian charge between grounded plates, with the oxide's calculated optical permittivity. The metal's electrons screen the hole, partly on its own atom, whose gain is counted in the bands within about 1 eV of the Fermi level. Holes are made only in the metal and within about 5.5 Å of it, since in so small a cell a further one and its images can pull the oxide's conduction band down to the Fermi level. The defect has the lowest form that a search found near its site, from starts that were built by rule or proposed by learned potentials. It's named as it was built, and its bonds show what it became. Only a few of the added and near atoms have a hole. Most near ones were picked for a bond to an added atom or for the largest change of their potential in our DFT code, so they aren't typical. The Fermi level sets its charge. Its own images are removed by that model too, with the static permittivity and a charge that is fitted to the far atoms' levels. Each binding energy is calculated as a difference from the same line in a gas, and put on an absolute scale by the measured O 1s at 539.9 eV in H₂O (as given in Huang, J. Chem. Theory Comput., 20, 7990, 2024). A shift uses no measured value. Against measurements, this study's HSE06 values (r²SCAN's at metals) were off on average by 0.32 eV (28.4%) in 55 shifts of atoms at interfaces or defects (with the right sign in 50 of the 51 of 0.3 eV or more), 0.33 eV (12.1%) in 16 shifts between layers (with the right sign in 16 of the 16 of 0.3 eV or more) and 0.42 eV (42% of a typical shift of 1 eV) in 38 lines counted from another element's or from a metal's Fermi level. Our marks are 25% with nine right signs in ten for each of the first two groups, and 0.5 eV for the third. By those, the first misses. Without GeO₂'s values, whose miss led us to change Ge's PAW file, the first group was 0.29 eV (26.6%) off, and the first misses. 49 more measured values have no calculated one. A measured peak's assignment to a bonding is itself often inferred, and some were measured on another shell, as Ga's and Ge's 3d. Of the shifts in the first two groups, O's 12 were 0.50 eV (32.1%) off. As a test of the frozen core, HSE06's shifts between gas molecules were set against all-electron ΔSCF in PySCF: O 1s was, on average over 15 shifts, 0.02 eV (1%) off. Each value is one atom's, in one small model, and atoms of one bonding differ by a few tenths of an eV in a glass. The core is frozen but for the hole."], "members": [{"member": "interstitial O, 2.0 Å into the amorphous SiO₂ from the electrode's outer plane at interface 1: O267, added, with bonds to one Si and one Ti", "r²SCAN": 529.9, "LAK": 529.93, "PBEsol": 529.99}, {"member": "interstitial O, 1.8 Å into the amorphous SiO₂ from the electrode's outer plane at interface 2: O267, added, with bonds to one Si and one Ti", "r²SCAN": 530.56, "LAK": 530.63, "PBEsol": 530.59}], "agreement": {"margin": 0.1, "all methods": {"on_each_member's_sign": {"agree": 2, "disagree": 0}, "on_each_pair's_order": {"agree": 1, "disagree": 0}}, "LAK against r²SCAN": {"on_each_member's_sign": {"agree": 2, "disagree": 0}, "on_each_pair's_order": {"agree": 1, "disagree": 0}, "mean_difference": 0.05, "mean_absolute_difference_as_percent_of_the_mean_size": 0.0, "mean_absolute_difference_in_changes_between_members_as_percent_of_their_mean_size": 6.1}, "PBEsol against r²SCAN": {"on_each_member's_sign": {"agree": 2, "disagree": 0}, "on_each_pair's_order": {"agree": 1, "disagree": 0}, "mean_difference": 0.06, "mean_absolute_difference_as_percent_of_the_mean_size": 0.0, "mean_absolute_difference_in_changes_between_members_as_percent_of_their_mean_size": 9.1}}}, {"quantity": "the change that the defect makes in an atom's Si 2p binding energy, in eV", "methods_and_checks": ["XPS binding energies by ΔSCF in VASP 6.6.1, with plane waves to 420 eV and PAW potentials, in the meta-GGA r²SCAN, the meta-GGA LAK and the GGA PBEsol, each self-consistent. A binding energy is the total energy with one core electron taken from one atom, less the ground state's, with the atoms held. The valence electrons relax about the hole. The hole is spherical and has no spin, and the other core electrons are frozen, so there are no multiplets, spin–orbit splittings, satellites or widths. The structures were relaxed beforehand in our DFT code's r²SCAN. The runs have the one k-point (¼, ¼, 0), 0.2 eV of Gaussian smearing and no spin. The electron goes to the Fermi level, so the cell stays neutral. The hole's periodic images are removed by this study's own model of a Gaussian charge between grounded plates, with the oxide's calculated optical permittivity. The metal's electrons screen the hole, partly on its own atom, whose gain is counted in the bands within about 1 eV of the Fermi level. Holes are made only in the metal and within about 5.5 Å of it, since in so small a cell a further one and its images can pull the oxide's conduction band down to the Fermi level. The defect has the lowest form that a search found near its site, from starts that were built by rule or proposed by learned potentials. It's named as it was built, and its bonds show what it became. Only a few of the added and near atoms have a hole. Most near ones were picked for a bond to an added atom or for the largest change of their potential in our DFT code, so they aren't typical. The Fermi level sets its charge. Its own images are removed by that model too, with the static permittivity and a charge that is fitted to the far atoms' levels. Each binding energy is calculated as a difference from the same line in a gas, and put on an absolute scale by the measured Si 2p at 107.3 eV in SiH₄ (as given in Ozaki, arXiv:1607.05544, 2016). A shift uses no measured value. Against measurements, this study's HSE06 values (r²SCAN's at metals) were off on average by 0.32 eV (28.4%) in 55 shifts of atoms at interfaces or defects (with the right sign in 50 of the 51 of 0.3 eV or more), 0.33 eV (12.1%) in 16 shifts between layers (with the right sign in 16 of the 16 of 0.3 eV or more) and 0.42 eV (42% of a typical shift of 1 eV) in 38 lines counted from another element's or from a metal's Fermi level. Our marks are 25% with nine right signs in ten for each of the first two groups, and 0.5 eV for the third. By those, the first misses. Without GeO₂'s values, whose miss led us to change Ge's PAW file, the first group was 0.29 eV (26.6%) off, and the first misses. 49 more measured values have no calculated one. A measured peak's assignment to a bonding is itself often inferred, and some were measured on another shell, as Ga's and Ge's 3d. Of the shifts in the first two groups, Si's 36 were 0.20 eV (10.8%) off. As a test of the frozen core, HSE06's shifts between gas molecules were set against all-electron ΔSCF in PySCF: Si 2p was, on average over 5 shifts, 0.26 eV (12%) too large. Each value is one atom's, in one small model, and atoms of one bonding differ by a few tenths of an eV in a glass. The core is frozen but for the hole."], "members": [{"member": "interstitial O, 2.0 Å into the amorphous SiO₂ from the electrode's outer plane at interface 1: Si259, bonded to the added O, with bonds to five O and one N", "r²SCAN": -0.16, "LAK": -0.17, "PBEsol": -0.18}, {"member": "interstitial O, 1.8 Å into the amorphous SiO₂ from the electrode's outer plane at interface 2: Si192, bonded to the added O, with bonds to four O", "r²SCAN": 0.13, "LAK": 0.16, "PBEsol": 0.1}], "agreement": {"margin": 0.1, "all methods": {"on_each_member's_sign": {"agree": 1, "disagree": 0, "too_close_to_tell": 1}, "on_each_pair's_order": {"agree": 1, "disagree": 0}}, "LAK against r²SCAN": {"on_each_member's_sign": {"agree": 2, "disagree": 0}, "on_each_pair's_order": {"agree": 1, "disagree": 0}, "mean_difference": 0.01, "mean_absolute_difference_as_percent_of_the_mean_size": 13.8, "mean_absolute_difference_in_changes_between_members_as_percent_of_their_mean_size": 13.8}, "PBEsol against r²SCAN": {"on_each_member's_sign": {"agree": 1, "disagree": 0, "too_close_to_tell": 1}, "on_each_pair's_order": {"agree": 1, "disagree": 0}, "mean_difference": -0.025, "mean_absolute_difference_as_percent_of_the_mean_size": 17.2, "mean_absolute_difference_in_changes_between_members_as_percent_of_their_mean_size": 3.4}}}, {"quantity": "the change that the defect makes in an atom's Ti 2p binding energy, in eV", "methods_and_checks": ["XPS binding energies by ΔSCF in VASP 6.6.1, with plane waves to 420 eV and PAW potentials, in the meta-GGA r²SCAN, the meta-GGA LAK and the GGA PBEsol, each self-consistent. A binding energy is the total energy with one core electron taken from one atom, less the ground state's, with the atoms held. The valence electrons relax about the hole. The hole is spherical and has no spin, and the other core electrons are frozen, so there are no multiplets, spin–orbit splittings, satellites or widths. The structures were relaxed beforehand in our DFT code's r²SCAN. The runs have the one k-point (¼, ¼, 0), 0.2 eV of Gaussian smearing and no spin. The electron goes to the Fermi level, so the cell stays neutral. The hole's periodic images are removed by this study's own model of a Gaussian charge between grounded plates, with the oxide's calculated optical permittivity. The metal's electrons screen the hole, partly on its own atom, whose gain is counted in the bands within about 1 eV of the Fermi level. Holes are made only in the metal and within about 5.5 Å of it, since in so small a cell a further one and its images can pull the oxide's conduction band down to the Fermi level. The defect has the lowest form that a search found near its site, from starts that were built by rule or proposed by learned potentials. It's named as it was built, and its bonds show what it became. Only a few of the added and near atoms have a hole. Most near ones were picked for a bond to an added atom or for the largest change of their potential in our DFT code, so they aren't typical. The Fermi level sets its charge. Its own images are removed by that model too, with the static permittivity and a charge that is fitted to the far atoms' levels. Each binding energy is calculated as a difference from the same line in a gas, and put on an absolute scale by the measured Ti 2p₃/₂ at 465.4 eV in TiCl₄ (as given in Kahk, Faraday Discuss., 236, 364, 2022). A shift uses no measured value. Against measurements, this study's HSE06 values (r²SCAN's at metals) were off on average by 0.32 eV (28.4%) in 55 shifts of atoms at interfaces or defects (with the right sign in 50 of the 51 of 0.3 eV or more), 0.33 eV (12.1%) in 16 shifts between layers (with the right sign in 16 of the 16 of 0.3 eV or more) and 0.42 eV (42% of a typical shift of 1 eV) in 38 lines counted from another element's or from a metal's Fermi level. Our marks are 25% with nine right signs in ten for each of the first two groups, and 0.5 eV for the third. By those, the first misses. Without GeO₂'s values, whose miss led us to change Ge's PAW file, the first group was 0.29 eV (26.6%) off, and the first misses. 49 more measured values have no calculated one. A measured peak's assignment to a bonding is itself often inferred, and some were measured on another shell, as Ga's and Ge's 3d. As a test of the frozen core, HSE06's shifts between gas molecules were set against all-electron ΔSCF in PySCF: Ti 2p was, in one shift, 0.29 eV (7%) too large. Each value is one atom's, in one small model, and atoms of one bonding differ by a few tenths of an eV in a glass. The core is frozen but for the hole."], "members": [{"member": "interstitial O, 2.0 Å into the amorphous SiO₂ from the electrode's outer plane at interface 1: Ti124, bonded to the added O, with bonds to five N and one O", "r²SCAN": 0.79, "LAK": 0.81, "PBEsol": 0.7}, {"member": "interstitial O, 1.8 Å into the amorphous SiO₂ from the electrode's outer plane at interface 2: Ti20, bonded to the added O, with bonds to five N and one O", "r²SCAN": 0.6, "LAK": 0.63, "PBEsol": 0.53}], "agreement": {"margin": 0.1, "all methods": {"on_each_member's_sign": {"agree": 2, "disagree": 0}, "on_each_pair's_order": {"agree": 1, "disagree": 0}}, "LAK against r²SCAN": {"on_each_member's_sign": {"agree": 2, "disagree": 0}, "on_each_pair's_order": {"agree": 1, "disagree": 0}, "mean_difference": 0.025, "mean_absolute_difference_as_percent_of_the_mean_size": 3.6, "mean_absolute_difference_in_changes_between_members_as_percent_of_their_mean_size": 5.3}, "PBEsol against r²SCAN": {"on_each_member's_sign": {"agree": 2, "disagree": 0}, "on_each_pair's_order": {"agree": 1, "disagree": 0}, "mean_difference": -0.08, "mean_absolute_difference_as_percent_of_the_mean_size": 11.5, "mean_absolute_difference_in_changes_between_members_as_percent_of_their_mean_size": 10.5}}}]}